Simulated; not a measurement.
{"formula": "CsRb3Te2", "space_group": "P-4m2", "property": "refractive index and optical absorption", "method": {"name": "r²SCAN+rVV10 by independent particles, moved to HSE06's gap, without excitons, local fields, phonons or spin–orbit coupling", "program": "dft", "known_error": "In our tests on 54 crystals with direct gaps over 1.2 eV, it missed the refractive index measured below the gap by 3% on average, while Abbe numbers were about a quarter too high, and absorption near the edge was often only half the measured."}, "notes": ["If p, d or f levels of Te form a band edge, spin–orbit coupling mixes them, which can brighten a weak or forbidden transition, though not one that parity forbids.", "The onsets share the error of HSE06's gap. In our tests on 150 semiconductors to which it gave 1 to 4 eV, HSE06 missed the measured gap by 0.3 eV on average, and was up to about 1 eV too narrow in ionic ones.", "The remaining notes are on the crystal's structure and ground state.", "The gap in r²SCAN+rVV10 is typically 20 to 30% too narrow, by our tests.", "With spin–orbit coupling a gap in r²SCAN+rVV10 is usually too narrow, so it needn't be nearer the real one than the gap without."], "caution": "Some of these results are doubtful; see the notes after them.", "values": {"refractive_index_at_long_wavelengths": 1.88, "electronic_permittivity": 3.53, "refractive_index_at_589_nm": 2.0, "birefringence_at_long_wavelengths": 0.001, "birefringence_at_589_nm": 0.002, "abbe_number": null, "onset_of_direct_absorption_at_1_per_μm_eV": 2.97, "onset_above_band_gap_eV": 0.38, "onset_of_direct_absorption_at_10_per_μm_eV": 3.49, "direct_absorption_at_589_nm_per_μm": 0, "efficiency_of_an_ideal_solar_cell_0.5_μm_thick_by_direct_absorption_percent": 4.3}, "structure": {"cell": {"a": 6.068, "c": 8.581}, "sites": [["Cs", "1a", 0, 0, 0], ["Rb", "1b", 0.5, 0.5, 0], ["Rb", "1c", 0.5, 0.5, 0.5], ["Rb", "1d", 0, 0, 0.5], ["Te", "2g", 0, 0.5, 0.2578]], "relaxed_in": "r²SCAN+rVV10", "starting_structure": "a calculated one from the Open Quantum Materials Database"}, "ground_state": {"method": "r²SCAN+rVV10", "program": "dft", "energy_above_hull_meV_per_atom": 28, "magnetic_order": "none"}, "notes_on_the_results": {"notes": ["Every transition is moved up by 0.51 eV, which makes the least direct gap 2.67 eV, as in HSE06. The band gap in HSE06 is 2.58 eV, and without phonons nothing is absorbed between the two.", "The transition across r²SCAN+rVV10's least direct gap, at Γ, is forbidden or nearly so: its Kane energy 2|p|²/m is under 0.01 eV. The first transition at that point whose mean Kane energy is 1 eV or more lies 0.29 eV higher.", "Up to 10 eV, the mean ε₂, smoothed by 0.1 eV, has peaks of 5.5 at 4.1 eV, 6.8 at 5.3 eV, 2.3 at 7.1 eV and 3.8 at 7.9 eV.", "The mean index rises by 0.1176 from 656 to 486 nm, for an Abbe number of 8.5, which doesn't count, since the crystal absorbs at or near those wavelengths.", "Sunlight (AM1.5G) offers 5.2 mA/cm² above the band gap of 2.58 eV, of which a film 500 nm thick on a mirror, with no reflection at its front, absorbs 2.1 by direct transitions. With only the radiative loss of a perfect absorber with that gap, a film's efficiency would be 4.3%.", "Spin–orbit coupling, which is left out, narrows the least direct gap by 0.20 eV, and may move the onsets by as much."]}, "run_times": {"this_property": ["HSE06 single point (6 atoms, 32 k-points): 13 s on 16 vCPUs (Intel Xeon).", "r²SCAN+rVV10 single point with independent-particle optics (6 atoms, 64 k-points, 86 bands, k·p interpolation between the k-points): 80 s on 4 vCPUs (Intel Xeon).", "r²SCAN+rVV10 single point with independent-particle optics (6 atoms, 64 k-points, 1 k-point for the optics, 16 empty bands): 33 s on 4 vCPUs (Intel Xeon).", "Together these used 11 vCPU-minutes."]}}